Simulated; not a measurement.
{"formula": "AgPS", "space_group": "Pnma", "property": "point defect", "of": {"defect": "As on S's site"}, "method": {"name": "r²SCAN supercell at one k-point, searched from several starting structures in PBEsol, corrected for its size, and set against HSE06's band edges", "program": "VASP 6.6.1, with our DFT code for the band edges and the permittivity, and pydefect 0.10.1 for the correction", "known_error": "Twenty-four acceptors' levels were 0.26 eV from measured ones on average, and mostly too deep; formation energies were 0.5 eV off for Schottky and Frenkel pairs, nearly all in halides, and a like calculation of neutral oxygen vacancies was 0.8 eV off."}, "notes": ["Charges from +1 to −1 were calculated, in a supercell of 72 atoms whose images lie 11.8 Å apart. There, at one mean-value k-point, away from Γ, VASP relaxed nine defect structures with PBEsol, and then, with r²SCAN, the best at each charge that the defect held. A relaxation stops, often at its first step in the second functional, once it is predicted to gain under 4 meV more in the first or 8 meV in the second, and that gain is counted. One that runs out of steps may have up to 50 meV left. The size correction (after Kumagai and Oba) uses a static permittivity of 9.6 to 10.6 by axis, from our DFT code's perturbation theory with r²SCAN. That functional gives this crystal a direct gap of only 0.49 eV, so the permittivity is a rough one, from a coarse k-mesh that avoids the points of high symmetry.", "The remaining notes are on the crystal's structure and ground state.", "r²SCAN puts Cu's and Ag's filled d levels too high, so such a compound's gap is typically 0.6 to 1.1 eV too narrow, and can close."], "caution": "Some of these results are doubtful; see the notes after them.", "structure": {"cell": {"a": 11.992, "b": 3.541, "c": 5.878}, "sites": [["Ag", "4c", 0.1468, 0.25, 0.0913], ["P", "4c", 0.0013, 0.25, 0.3739], ["S", "4c", 0.3428, 0.25, 0.2666]], "relaxed_in": "r²SCAN", "starting_structure": "a calculated one from the Alexandria database"}, "values": {"host_band_gap_eV": 0.89, "stable_charges": [1, 0, -1], "transition_levels": [{"charges": "+1/0", "above_valence_band_eV": 0.11, "below_conduction_band_eV": 0.78}, {"charges": "0/-1", "above_valence_band_eV": 0.75, "below_conduction_band_eV": 0.14}], "formation_energy_with_fermi_level_at_valence_band_top_eV": {"+1": 0.69, "0": 0.8, "-1": 1.54}, "formation_energy_with_fermi_level_in_mid_gap_eV": 0.8, "growth_for_these_energies": {"favours_the_defect": "most", "chemical_potentials_from_elements_at_0_K_eV": {"As": 0.0, "S": -0.51}, "in_equilibrium_with": ["the phases into which the crystal would decompose, in its place", "elemental Ag", "elemental As", "solid Ag₃P₁₁ from the Materials Project", "solid Ag₃PS₄ from the Materials Project"]}, "unpaired_electrons": {"+1": 0, "0": 1, "-1": 0}}, "ground_state": {"method": "r²SCAN", "program": "our DFT code", "energy_above_hull_meV_per_atom": 35, "magnetic_order": "none"}, "notes_on_the_results": {"notes": ["Aligned by the mean electrostatic potential, HSE06's valence-band top lies 0.37 eV below r²SCAN's, and its conduction-band bottom 0.14 eV above r²SCAN's, whose gap is 0.37 eV with the supercell's settings. Unless it is said below, a deep level stays put while those edges move, so its depth changes by that edge's shift.", "At a charge of −1, it has 1 P at 2.23 Å and 3 Ag at 2.52 to 2.55 Å, where S had 1 P at 2.07 Å and 3 Ag at 2.57 to 2.61 Å. At a charge of 0, with one unpaired electron and 40% of the atoms' spin on one As, it has 1 P at 2.28 Å and 3 Ag at 2.56 to 2.58 Å, where S had 1 P at 2.07 Å and 3 Ag at 2.57 to 2.61 Å. At a charge of +1, it has 1 P at 2.33 Å, 3 Ag at 2.58 to 2.63 Å and 1 S at 2.68 Å, where S had 1 P at 2.07 Å and 3 Ag at 2.57 to 2.61 Å, and lies 0.4 Å off the site.", "These energies put the crystal 35 meV per atom above its competing phases of other formulas, so it is taken as level with them, which narrows the chemical potentials' range or fixes them.", "The level (+1/0) lies inside r²SCAN's own valence band, and would leave the gap if it moved with that edge to HSE06's. The level (+1/0) lies so near the valence-band top that the charge +1 may not be stable. Only the nearest neighbours are listed, so longer bonds may be left out."]}, "run_times": {"this_property": ["Our DFT code, r²SCAN single point (12 atoms, 48 k-points): 8 s on 4 vCPUs (AMD EPYC).", "Our DFT code, HSE06 single point with band energies (12 atoms, 64 k-points, bands at 1 k-point): 65 s on 16 vCPUs (AMD EPYC).", "Our DFT code, HSE06 single point (12 atoms, 64 k-points): 46 s on 16 vCPUs (AMD EPYC).", "Our DFT code, r²SCAN single point with band energies (12 atoms, 120 k-points, bands at 4 k-points): 10 s on 4 vCPUs (AMD EPYC).", "Our DFT code, r²SCAN DFPT permittivity and Born charges with their ground state (12 atoms, 30 k-points): 1.8 min on 16 vCPUs (AMD EPYC).", "Our DFT code, r²SCAN DFPT Γ-point phonons with their ground state (12 atoms, 30 k-points): 6.3 min on 16 vCPUs (AMD EPYC).", "pydefect, finite-size charge corrections, 8 runs: 3 s each on 4 vCPUs (AMD EPYC), summing to 24 s.", "Its runs, timed or not, include those on the perfect crystal, and any on an element, but not those behind its hull of competing phases."]}}